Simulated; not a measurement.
{"defect": "a dangling bond on O, backed by one Si", "passivant": "F in place of the O", "place": "3.3 Å into the amorphous SiO₂ from interface 1, the Si face, (0001), of 4H-SiC under SiO₂", "stack": "SiO₂ on the polar faces of 4H-SiC", "series": ["one dangling bond's passivants (at H191, a dangling bond on O, backed by one Si) in a stack of SiO₂ on the polar faces of 4H-SiC, by the passivant"], "model": "The clean cell has 282 atoms and is 11.1 × 11.1 Å in the plane. It repeats 15 Å of 4H-SiC and 11 Å of amorphous SiO₂, with no vacuum. In the plane the 4H-SiC has r²SCAN's lattice constant (a = 3.078 Å). The film is one small, fully bonded network of about 2.2 g/cm³, which stands in for the glass. Interface 1 has 11 Si–O bonds to the film, with one C adatom on three Si. Interface 2 has eight C–Si and three C–O bonds to the film. The cell is one of 48 networks that were annealed by switching bonds under a model of springs, with eight H atoms on chosen sorts of site. The learned potential PET-MAD relaxed the lowest, and r²SCAN chose among eight for a low energy, a clean gap, a small field in the channel and a usual density. The cell was aged until 47 anneals and pushes with PET-MAD proposed nothing that r²SCAN put 0.01 eV lower. r²SCAN then relaxed its atoms and its period. A real interface has many local structures, and this is only one.", "method": "Plane-wave PAW DFT in our DFT code, with waves that fade out about a cutoff of 510 eV and end at 561, the one k-point (¼, ¼, ¼) and 0.01 eV of Gaussian smearing. The meta-GGA r²SCAN and the screened hybrid HSE06 each relaxed all the atoms, at a fixed lattice. The learned potential PET-MAD, which knows no charge, relaxed 11 starts of the bare defect and 13 with the passivant, and proposed their forms. Rough neutral single points, and then the relaxed states' orbitals, suggested which charges could be stable with the Fermi level between about -1.6 and 4.7 eV on HSE06's scale below. No charge past ±4 was tried, nor past ±2 in a cell that differs from the clean one only by an O atom or an added H. r²SCAN relaxed the likeliest forms, and any that were built by rule, with the charge +1, 0 or −1 when bare and 0 with the passivant. HSE06 relaxed the lowest of them, and further starts. Each charge's lowest state was then solved again with a free spin and a search for lower electronic states. A charge counts only if it stays at the defect, and its periodic images are removed by this study's own solution of Komsa and Pasquarello's model for layered dielectrics. The single points are only of the charges that HSE06 holds. So small a cell can't show a shallow level. A layer's band edges are calculated apart, in the same functional on a k-mesh, and lined up by the potential at its inner atoms. They are the bulk material's, and lack a thin layer's confinement, though a monolayer's are those of the lone sheet. A crystal's have r²SCAN's shift from spin–orbit coupling, which nothing else has, and a glass's lie in the tails of its bands. No energy has vibrations or temperature.", "known_errors": "Against 10 measured activation energies of H₂'s reaction with dangling bonds and of the H's loss, with zero-point terms, HSE06 was 0.35 eV off on average (16% of their size). That missed our marks, but beat predicting no change between like cases. The others' mean misses were: HISS 0.36 eV (17%), r²SCAN 0.39 eV (18%). At the Si and Ge of a channel, its barriers counted from H₂ in the gas were on average 0.33 eV too low (21%), and its energies to free an H atom 0.48 eV too high (18%). Some of the measured barriers count from H₂ dissolved in the oxide, which could move that first error by 0.1 eV (6%) either way. Those are all in Si, SiGe, SiC or SiO₂, and no other material's, passivant's or step's energy was checked. r²SCAN's anharmonic X–H stretches were on average 2.6% from 12 measured ones, some of them on free surfaces. That failed our check, as it did no better between like cases than predicting no change. Against 10 measured levels of dangling bonds at Si and SiC under SiO₂, HSE06 was 0.58 eV off on average (28% of the gap). That failed our check, as it did no better between like cases than predicting no change. On Si its +1/0 levels were on average 0.31 eV too low (28%), and its 0/−1 levels 0.13 eV too high (12%). On SiC those of a C adatom over a second-layer C, which may not be the measured centre, were 2.01 eV too high (62%). On the hollow site, which was tried afterwards, its +1/0 level was 0.43 eV too low (13%), and its 0/−1 level 0.92 eV too high (28%). Against 46 measured levels of main-group defects in bulk crystals, placed in the middle of such stacks' channels, HSE06 gave a value for 43, and was 0.13 eV off on average (7% of the gap). That missed our marks, but beat predicting no change between like cases. Against 24 measured levels of transition metals placed likewise, HSE06 was 0.18 eV off on average (13% of the gap). That passed our check. Against 9 measured levels in insulators, which are less surely assigned, HSE06 gave a value for 7, and was 0.54 eV off on average (8% of the insulator's calculated gap), mostly too low. That missed our marks, but beat predicting no change between like cases. Against 36 measured valence offsets at insulators, HSE06 was 0.73 eV off on average (36% of their size), mostly too low. That missed our marks, but beat predicting no change between like cases. HSE06's isotropic hyperfine couplings were a median of 22% from 9 measured ones. That missed our marks, but beat predicting no change between like cases. This stack's HSE06 barrier for holes from 4H-SiC into amorphous SiO₂, at its (0001) face, is 0.64 eV (23%) under the median of 4 laboratories' measurements, which span 1.1 eV. This stack's HSE06 barrier for electrons from the valence edge of 4H-SiC into amorphous SiO₂, at its (0001) face, is 0.72 eV (12%) under one laboratory's measurement. A 4×4 k-mesh moved r²SCAN's formation energies of seven defects by up to 0.03 eV (about 1%) in a stack on Si that is 12 Å wide, and a Si vacancy's by 0.18 eV (about 5%) in one of 11 Å. The search for forms had one round unless the method says two, and it can miss a lower one, above all in a glass. After one round, a harder search put some charge over 0.1 eV lower in r²SCAN in 18 of 70 random defects, by 0.55 eV on average (19% of those formation energies) and up to 1.3. After two, a third round did so in 8 of 50 others, by 0.47 eV on average (23% of those formation energies) and up to 1.0. A state with fewer than two unpaired electrons had our DFT code's light search for lower electronic states, and its standard one lowered none of 180 such states. In 139 defects, VASP's r²SCAN levels on the same structures differed by 0.02 eV on average (0.8% of the first layer's HSE06 gap). In 73 cases drawn at random, a wider search from another seed found a passivated form over 0.1 eV lower in r²SCAN for 21, by up to 3.44 eV (74% of its binding energy). In 69 cases, VASP's r²SCAN binding energy on the same structures differed by 0.03 eV on average (0.5%).", "notes": ["Bare: The defect may have further levels in its own layer's wider gap, since a charge whose orbital lies in the bands of 4H-SiC can't be kept on it here.", "With the passivant: No other charge was run, as no form had an orbital at the defect that could take one in that range. This cell can't show a shallow level.", "With the passivant: The defect may have further levels in its own layer's wider gap, since a charge whose orbital lies in the bands of 4H-SiC can't be kept on it here."], "conventions": "Edges, levels and orbitals count from each functional's own valence edge of 4H-SiC, where that layer comes nearest to the bare defect. A built-in field makes that edge vary with depth, which moves any energy that changes the charge. A binding energy is what it takes to remove the passivant, and a reaction energy is negative where passivation gives energy off. An energy at an edge or at mid-gap has the Fermi level there in 4H-SiC, and each defect in its lowest held charge. Atoms keep their numbers in the clean stack, added ones follow those, and z runs across the layers. Each near atom is at its periodic image nearest the defect, so a bond may cross the cell's edge. An IAO charge is an atom's charge in our DFT code's intrinsic atomic orbitals.", "band_edges_eV": {"HSE06": {"4H-SiC": {"valence": 0.0, "conduction": 3.13}, "amorphous SiO₂": {"valence": -2.31, "conduction": 5.17}}, "HISS": {"4H-SiC": {"valence": 0.0, "conduction": 3.67}, "amorphous SiO₂": {"valence": -2.66, "conduction": 5.88}}, "TASK": {"4H-SiC": {"valence": 0.0, "conduction": 2.96}, "amorphous SiO₂": {"valence": -2.13, "conduction": 6.36}}, "r²SCAN": {"4H-SiC": {"valence": 0.0, "conduction": 2.6}, "amorphous SiO₂": {"valence": -1.88, "conduction": 4.48}}, "G₀W₀ from HSE06, in the bulk crystal, on HSE06's scale, with no like correction to the defect's levels": {"known_error": "G₀W₀'s edges aren't shown to be better than the hybrids'. It has no vertex terms or vibrations, its gap of Si is 1.41 eV, or 26% over the 1.12 measured at room temperature, and a start from r²SCAN made seven crystals' gaps 6 to 15% narrower.", "4H-SiC": {"valence": -0.68, "conduction": 3.01}}}, "reaction_energy_at_mid-gap_eV": {"exchanging atoms with F₂ molecules and O₂ molecules": {"HSE06": -3.44, "HISS": -3.64, "r²SCAN": -3.16}}, "effect on the gap of 4H-SiC": {"bare, it has a deep level in the gap; with the passivant, it is neutral across the gap": ["HSE06", "HISS", "r²SCAN"]}, "lowest_held_charges_as_the_Fermi_level_rises_through_that_gap": {"bare": {"HSE06": ["0", "−1"], "HISS": ["0", "−1"], "TASK": ["0", "−1"], "r²SCAN": ["0", "−1"]}, "passivated": {"HSE06": ["0"], "HISS": ["0"], "r²SCAN": ["0"]}}, "charge_transition_levels_eV": {"bare": {"0/−1": {"HSE06": 1.09, "HISS": 1.53, "TASK": 0.44, "r²SCAN": 0.59}}, "passivated": "No deep level was found."}, "agreement_of_the_functionals": {"all_give_the_reaction_with_the_elements_one_sign": true, "all_give_one_effect_on_the_gap": true}, "bare_at_mid-gap_in_HSE06": [{"charge": "−1", "net_spin_moment_mu_B": 0, "atoms": [{"atom": "O190", "bonds_angstrom": {"Si200": 1.528}, "iao_charge": -1.03, "iao_charge_in_the_clean_stack": -0.85}], "largest_move_of_a_host_atom_angstrom": {"within 5 Å": 0.26, "beyond": 0.11}, "localised_orbitals": [{"eV": -0.56, "spin": "both", "filling": 1.0, "share_on_the_near_atoms": 0.44, "largest_shares": {"O190": 0.32}}, {"eV": 1.03, "spin": "both", "filling": 1.0, "share_on_the_near_atoms": 0.99, "largest_shares": {"O190": 0.82}}, {"eV": 1.03, "spin": "both", "filling": 1.0, "share_on_the_near_atoms": 0.98, "largest_shares": {"O190": 0.83}}], "included_correction_for_periodic_images_eV": 0.18}], "passivated_in_HSE06": [{"charge": "0", "net_spin_moment_mu_B": 0, "atoms": [{"atom": "F283", "bonds_angstrom": {"Si200": 1.568}, "iao_charge": -0.53}], "new_bonds_angstrom": {"Si200–F283": 1.57}, "largest_move_of_a_host_atom_angstrom": {"within 5 Å": 0.08, "beyond": 0.05}, "included_correction_for_periodic_images_eV": 0.0, "near_atoms_angstrom": {"F283": [0.0, 0.0, 0.0], "Si200": [-1.4, 0.57, 0.43], "O244": [-1.25, 2.17, 0.53], "O278": [-2.49, 0.14, -0.66], "O227": [-1.83, -0.14, 1.81], "O279": [1.54, 0.09, -2.35], "O267": [2.72, -1.18, -0.16], "O269": [1.63, 1.41, 2.19], "Si219": [2.6, -1.02, -1.76], "O234": [-0.84, -2.17, -2.42], "O221": [1.59, -2.65, 1.68], "Si192": [-1.32, -0.44, 3.32], "H182": [-1.29, 2.86, -1.77], "O265": [-0.33, -1.71, 3.33], "O229": [-0.82, -3.74, -0.29], "O223": [-0.44, 0.86, 3.75], "Si216": [0.6, 2.0, 3.31]}}], "run_times": ["r²SCAN relaxation in our DFT code, 8 runs (281 to 282 atoms): 44 to 299 s each on 16 vCPUs (AMD EPYC).", "search of the defect's forms with the learned potential PET-MAD, 2 runs (281 atoms): 181 to 231 s each on 16 vCPUs (AMD EPYC, Intel Xeon).", "r²SCAN single point with a search for lower states in our DFT code, 4 runs (281 to 282 atoms): 97 to 236 s each on 16 vCPUs (AMD EPYC, AMD EPYC 9755).", "r²SCAN rough single points on the proposed forms in our DFT code, 2 runs (281 atoms): 82 to 107 s each on 16 vCPUs (AMD EPYC, Intel Xeon 6975P-C).", "HSE06 relaxation in our DFT code, 3 runs (281 to 282 atoms): 221 to 667 s each on 16 vCPUs (AMD EPYC, Intel Xeon 6975P-C).", "HSE06 single point with a search for lower states in our DFT code, 3 runs (281 to 282 atoms): 29 to 55 s each on one H200.", "HSE06 relaxation in our DFT code, 2 runs (281 atoms): 16 to 19 s each on one H200.", "HISS single point with a search for lower states in our DFT code, 3 runs (281 to 282 atoms): 53 to 82 s each on one H200.", "TASK single point with a search for lower states in our DFT code, 3 runs (281 to 282 atoms): 84 to 277 s each on 16 vCPUs (AMD EPYC).", "HSE06 single point with a search for lower states in our DFT code (281 atoms): 570 s on 32 vCPUs (AMD EPYC).", "HISS single point with a search for lower states in our DFT code (281 atoms): 1,637 s on 32 vCPUs (Intel Xeon)."]}